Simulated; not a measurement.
{"formula": "BaCu2F8", "space_group": "C2", "property": "relaxed structure and formation energy", "method": {"name": "r²SCAN", "program": "dft", "known_error": "On oxides and halides in our tests, it missed measured formation enthalpies by 0.07 eV per atom and volumes by 1% on average. Its competing phases and elements may have used one too. Put on one zero, their energies agreed within 0.13 meV per atom in nine of ten, but about one magnetic run in fifty ended in another state."}, "notes": ["A learned potential took the relaxation's first steps, and DFT finished it. No distortion of lower symmetry was looked for, except any that an order of spins or orbitals brings, so the crystal may be unstable against one.", "The hull is built from a list of measured and predicted phases of these elements, in the same method. Most of those were relaxed by a learned potential and then loosely by DFT, which in a few left the potential's cell as it was.", "In our tests the cohesive energies of 22 transition metals missed by 0.4 eV per atom on average, and a compound carries its elements' errors in proportion.", "A label such as F1 counts that element's sites, in the structure's order.", "The formation energy is relative to bcc Ba, fcc Cu and F₂ molecules.", "In our tests on oxides and fluorides of Cu or Ag that is beyond divalent, the gap in r²SCAN was typically 45 to 65% narrower than HSE06's, which may itself be too wide."], "structure": {"cell": {"a": 12.422, "b": 5.166, "c": 5.544, "beta": 112.14}, "sites": [["Ba", "2a", 0, 0, 0], ["Cu", "4c", 0.2479, 0.0694, 0.7447], ["F", "4c", 0.1072, 0.1801, 0.6924], ["F", "4c", 0.1096, 0.4564, 0.1944], ["F", "4c", 0.1922, 0.9054, 0.4419], ["F", "4c", 0.1947, 0.7482, 0.9613]], "relaxed_in": "r²SCAN", "before_relaxation": {"source": "a calculated one from the Alexandria database", "space_group": "C2", "cell": {"a": 12.579, "b": 5.272, "c": 5.648, "beta": 112.39}, "sites": [["Ba", "2a", 0, 0, 0], ["Cu", "4c", 0.2473, 0.0643, 0.7442], ["F", "4c", 0.1055, 0.1754, 0.6902], ["F", "4c", 0.1092, 0.4503, 0.1924], ["F", "4c", 0.1898, 0.8909, 0.4465], ["F", "4c", 0.1938, 0.7523, 0.9671]]}}, "values": {"formation_energy_eV_per_atom": -2.33, "energy_above_hull_meV_per_atom": 64, "cohesive_energy_eV_per_atom": 3.86, "band_gap_eV": 1.26, "gap_is_direct": false, "least_direct_gap_eV": 1.36, "density_g_per_cm3": 4.2, "volume_Å3_per_atom": 14.98, "magnetic_order": "none", "dimensions_of_bonding": 3, "is_polar": true, "nearest_neighbours_Å": {"Cu–F": 1.76, "Ba–F": 2.69}, "neighbours": {"Ba": "10 F at 2.69 to 3.13 Å [2 more F at 3.68 Å]", "Cu": "6 F (4 at 1.76 to 1.77 and 2 at 2.28 to 2.29 Å)", "F1": "1 Cu at 1.76 Å and 1 Ba at 2.69 Å", "F2": "1 Cu at 1.77 Å and 2 Ba at 2.73 and 3.13 Å", "F3": "2 Cu at 1.77 and 2.28 Å (136° apart) and 1 Ba at 2.74 Å", "F4": "2 Cu at 1.77 and 2.29 Å (140° apart) and 1 Ba at 2.82 Å"}, "shortest_distances_of_other_pairs_Å": {"Ba–Cu": 3.66, "Cu–Cu": 3.76}, "lowest_mixture_of_other_formulas": [{"formula": "Ba3Cu2F12", "space_group": "Pnnm", "share_of_atoms": 0.515, "formation_energy_eV_per_atom": -3.083, "structure_is_by_analogy": true}, {"formula": "CuF3", "space_group": "R-3c", "share_of_atoms": 0.485, "formation_energy_eV_per_atom": -1.662, "structure_is_from": "our own calculations"}], "energy_above_that_mixture_meV_per_atom": 64}, "notes_on_the_results": {"notes": ["Through its 10 F, Ba shares faces with 2 Cu, edges with 2 Ba and 2 Cu, and corners with 4 Cu. Through its 6 F, Cu shares a face with 1 Ba, an edge with 1 Ba, and corners with 2 Ba and 4 Cu (Cu–F–Cu 136 to 140°).", "Another structure of this formula, one built by analogy with a form of BaAu₂F₈, in space group I-4, lies 1 meV per atom below the crystal, which counts as a tie, and its volume is about 4% smaller.", "No lower state came from starting with parallel or opposed spins.", "The band gap is indirect, from the zone-boundary point k = (1, 0, 0) to a point near k = (0.21, 0, −0.45). The least direct gap lies at a point near k = (0.6, 0.15, 0.22). Here k is in the reciprocal axes of the conventional cell."]}, "run_times": {"relaxation_and_ground_state": ["The learned potential PET-MAD, first guess at the structure, which DFT may not use (11 atoms): 12 s on 4 vCPUs (Intel Xeon).", "r²SCAN single point, 4 runs (11 atoms): from 7 s (36 k-points, light settings) to 21 s (245 k-points) on 4 vCPUs (AMD EPYC), summing to 60 s.", "r²SCAN relaxation (11 atoms, 60 k-points, 5 steps): 17 s on 4 vCPUs (AMD EPYC).", "r²SCAN single point with band energies (11 atoms, 60 k-points, bands at 112 k-points): 11 s on 16 vCPUs (AMD EPYC).", "r²SCAN single point with band energies, 2 runs (11 atoms, 60 k-points): 16 s (bands at 25 k-points) and 19 s (bands at 54 k-points) on 4 vCPUs (AMD EPYC).", "Together these used 11 vCPU-minutes."]}}